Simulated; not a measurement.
{"property": "charge levels of a point defect", "host": "zinc-blende AlAs", "formula": "AlAs", "space_group": "F-43m", "defect": "Te on a site of As", "symbol": "Te_As", "method": "The defects' values and the gaps are calculated by DFT, and not measured. The main ones are the hybrid HSE06's, with r²SCAN's beside them where those were obtained. The program is the DFT code, a plane-wave PAW code, at 420 eV, with one mean-value k-point in each supercell. In every functional the cell is held at r²SCAN's lattice, and the host's sites and the distances between them are r²SCAN's. At each charge r²SCAN relaxed many starts in the small cell (sites, bonds made or broken, spins and random moves), and the best of those in the main cell. HSE06 then relaxed the best few at the charges that might be stable, with further starts where a carrier might settle on one atom. In the main cell the lowest states' energies add r²SCAN's change from that k-point to a 2×2×2 mesh. Charged cells have Kumagai and Oba's correction (Phys. Rev. B 89, 195205), by our own code, with the static permittivity. Band edges are the perfect crystal's in the same functional, a hybrid's from a coarse mesh plus r²SCAN's change to a fine one, and they aren't shifted to the measured gap. As a check of the size, r²SCAN's lowest structures were relaxed again in the large cell. There is no spin–orbit coupling, dispersion term or vibrational energy. Each run's spin is collinear and fixed. Open shells with no net spin were tried only on dangling bonds in a covalent crystal, or where some moments had turned over by themselves. Holes on separate anions were mostly tried only with parallel spins, so their net spin is undecided.", "known_error": "Against 60 measured levels of pairs, most of them in Si and none a deep one in an oxide, this method's HSE06 missed by 0.09 eV on average and by at most 0.42, so close levels or spins may be in the wrong order, and 14 of the 60 came out metastable or at or beyond a band's edge. Against 18 measured binding energies HSE06 missed by 0.21 eV on average and by at most 0.74, nearly always binding too strongly. Other functionals' values weren't checked against measurements. Levels in wide-gap oxides and nitrides are probably less sure, since they move with the share of exact exchange. The large cell moved about 95% of r²SCAN's levels and bindings by 0.09 eV or less, though it tends to move a layered host's further. Searching 61 defects again, with three times the random moves, found a lower state in HSE06 for 5 of them, by 0.2 to 0.5 eV, and at 7 of 183 stable charges.", "definitions": "Each charge has the lowest sites, shape and spin that were found for it, so a level may join states on unlike sites. Levels are thermodynamic. Stable charges, structures and unlabelled values are HSE06's. A level at or just beyond an edge is of a localised state, and may lie inside the real gap, above all where HSE06's is too narrow. Another functional's values are for the same charges, from its own valence band, and may lie outside its own gap. They're left out where no such state was obtained in it, or its lowest isn't counted. A state isn't counted if a carrier has over 30% of its weight spread on the far half of the atoms, so shallow, hydrogen-like levels are missing, and such a donor or acceptor shows as charged across the gap. Nor is one in which the host breaks down at an extreme charge, by joining its anions with more holes than the parts bring or by further atoms leaving their sites, though most that have a milder charge's shape do count, as do most pairs with v_O at +2. Such states weren't searched in full. A state's energy is its cell's less the perfect cell's, with its electrons exchanged at the valence band's top and no reservoir for its atoms. Its nearest atoms are in Å from its middle. An atom's moment is the spin in its share of the cell, which can be a neighbour's dangling bond's. A small v is a vacancy.", "notes_with_values_in_HSE06_unless_they_name_another_method": [], "band_gap_eV": {"HSE06": 2.09, "r2SCAN": 1.82}, "stable_charges_in_HSE06": [1], "charge_transition_levels": [], "states": [{"method": "HSE06, with r²SCAN's change to the finer mesh in its energy", "charge": 1, "stable_for_fermi_levels_eV": [0.0, 2.09], "net_spin_μB": 0, "structure": "One Te lies on a 4-fold site of As, with 4 Al at 2.68 to 2.69 Å.", "energy_eV": {"HSE06": -2127.753}, "of_which_Kumagai_Oba_correction_eV": 0.143, "nearest_atoms": ["Te 0.00 0.00 0.00", "Al -1.55 1.55 1.55", "Al 1.55 -1.55 1.55", "Al 1.55 1.55 -1.55", "Al -1.55 -1.55 -1.55"]}, {"method": "HSE06, with r²SCAN's change to the finer mesh in its energy", "charge": -1, "stable_for_fermi_levels_eV": null, "net_spin_μB": 0, "structure": "One Al lies between the sites, with 3 As at 2.45 Å and 3 Al at 2.96 to 2.99 Å. One Te lies on a 4-fold site of As, with 3 Al at 2.64 Å. A 4-fold site of Al is empty, 1.26 Å from the Al and 2.28 Å from the Te. Those two atoms are 3.54 Å apart.", "energy_eV": {"HSE06": -2123.129}, "of_which_Kumagai_Oba_correction_eV": 0.075}], "search": {"charges_tried": [-1, 0, 1, 2, 3], "r2SCAN_relaxations_in_the_small_cell": 189, "r2SCAN_relaxations_in_the_main_cell": 9, "HSE06_relaxations": 3}, "host_crystal": {"lattice": "relaxed in r²SCAN", "primitive_cell_Å": ["2.8390 -2.8390 0.0000", "-2.8390 0.0000 -2.8389", "2.8390 2.8390 0.0000"], "atoms_Å": ["Al 0.0000 0.0000 0.0000", "As 1.4195 -1.4195 -1.4195"], "static_permittivity_in_r2SCAN_xx_yy_zz": [10.2, 10.2, 10.2], "supercells": {"small": {"atoms": 64, "nearest_image_Å": 11.4}, "main": {"atoms": 216, "nearest_image_Å": 17.0, "matrix": [[-3, -6, -3], [-3, 0, 3], [-3, 0, -3]], "k_point": [0.23, -0.23, -0.25]}, "large": {"atoms": 512, "nearest_image_Å": 22.7}}}, "run_times": ["search of many r²SCAN relaxations, four at a time, in the small cell, 5 runs (64 atoms): 373 to 1,480 s each on 16 vCPUs (AMD EPYC).", "r²SCAN relaxation, in the main cell, 5 runs: 5 to 13 s each on one H100.", "r²SCAN relaxation, in the main cell, 5 runs: 129 to 248 s each on 16 vCPUs (AMD EPYC).", "HSE06 band edges, in the primitive cell (2 atoms): 7 s on 32 vCPUs (AMD EPYC).", "r²SCAN band edges, in the primitive cell, 2 runs (2 atoms): 5 to 24 s each on 32 vCPUs (AMD EPYC).", "HSE06 relaxation, in the main cell, 4 runs: 11 to 38 s each on one H100.", "r²SCAN single point, in the main cell on 2×2×2 k-points, 5 runs: 8 to 9 s each on one H100.", "r²SCAN single point, in the main cell, 2 runs: 4 s each on one H100.", "r²SCAN relaxation, in the large cell, 3 runs: 11 to 16 s each on one H100."]}